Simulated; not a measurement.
{"formula": "Bi2CoMnO6", "space_group": "C2/c", "property": "surface energy and band edges", "of": {"face": "(2 0 -1)", "terminations": ["Bi, with O at 0.17 Å beneath it as cut", "Co, with Bi at 0.51 Å beneath it as cut"]}, "method": {"name": "r²SCAN+U (U = 2.3 eV on Co and 1.7 eV on Mn) on a slab", "program": "dft"}, "notes": ["The slab's two sides differ, so its energy and stress are their means, and any pair of numbers is in the order of the terminations.", "With a U, the d or f electrons at a face may have several states, and no other was sought.", "The slab is bare and stoichiometric. A learned potential (PET-OMat) chose its cut.", "The values leave out spin–orbit coupling.", "The remaining notes are on the crystal's structure and ground state.", "In our tests on oxides, the gap in r²SCAN with a U missed measured ones by 0.5 eV on average, and was about as often too wide as too narrow.", "r²SCAN+U can choose the wrong magnetic order, or give one to a crystal that really has none."], "caution": "Some of these results are doubtful; see the notes after them.", "values": {"mean_surface_energy_J_per_m2": null, "ionisation_energy_eV": null, "electron_affinity_eV": null}, "structure": {"cell": {"a": 9.548, "b": 5.445, "c": 9.645, "beta": 107.98}, "sites": [["Bi", "8f", 0.1328, 0.2183, 0.6251], ["Co", "4e", 0, 0.2428, 0.25], ["Mn", "4c", 0.25, 0.25, 0], ["O", "8f", 0.0921, 0.1922, 0.0808], ["O", "8f", 0.1522, 0.0412, 0.8413], ["O", "8f", 0.1617, 0.4628, 0.3879]], "relaxed_in": "r²SCAN+U (U = 2.3 eV on Co and 1.7 eV on Mn)", "starting_structure": "a calculated one from the Materials Project", "slab": {"atoms": 100, "thickness_A": 23.4, "surface_cell": {"a": 5.44, "b": 9.74, "gamma": 73.8}}}, "ground_state": {"method": "r²SCAN+U", "program": "dft", "energy_above_hull_meV_per_atom": 22, "magnetic_order": "ferromagnetic"}, "notes_on_the_results": {"notes": ["As cut, the slab has an electric field inside, from a polar cut or from charge that passes between its sides, and it wasn't relaxed. Another termination of this face needn't have one. Such a field tilts a slab's levels, and makes its energy depend on its thickness. So its figures are unreliable, and none is given as a value.", "The cut breaks 7.9 Bi–O (2.23 to 2.65 Å), 5.9 Co–O (2.08 to 2.12 Å) and 3.9 Mn–O (1.92 Å) bonds per nm², besides 7.9 Bi–O (2.73 to 3.00 Å) contacts, for the two new faces together.", "The remaining notes are on the crystal's structure and ground state.", "The crystal's relaxation began in space group C2 with 20 atoms in the primitive cell, and ended within 0.03 Å of the higher symmetry of space group C2/c."], "on_the_method": {"known_error": "None applies, since it gives no value."}}, "run_times": {"this_property": ["The learned potential PET-OMat, first guess at the structure, which DFT may not use (20 atoms): 15 s on 4 vCPUs (AMD EPYC).", "The learned potential PET-OMat, screening and relaxations of candidate slabs, 4 runs (at most 96 atoms): from 73 s (1 face) to 7.5 min (15 faces) on 16 vCPUs (AMD EPYC), summing to 12 min.", "r²SCAN+U relaxation in a fixed cell, 10 runs (spin-polarised): from 40 s (20 atoms, 72 k-points, 5 steps) to 16 min (100 atoms, 15 k-points, cell with vacuum, 9 steps) on 16 vCPUs (AMD EPYC), summing to 52 min.", "r²SCAN+U single point, 2 runs (20 atoms, spin-polarised): 39 s (48 k-points) and 42 s (56 k-points) on 4 vCPUs (AMD EPYC).", "r²SCAN+U single point, 21 runs (spin-polarised): from 11 s (20 atoms, 72 k-points) to 16 min (60 atoms, 100 k-points, cell with vacuum) on 16 vCPUs (AMD EPYC), summing to 78 min.", "r²SCAN+U single point, 3 runs (100 atoms, 60 k-points, spin-polarised, cell with vacuum): 20 to 24 min each on 32 vCPUs (AMD EPYC), summing to 65 min.", "r²SCAN+U single point with band energies, 3 runs (bands at 22 k-points, spin-polarised, cell with vacuum): from 6.5 min (100 atoms, 8 k-points) to 13 min (120 atoms, 12 k-points) on 16 vCPUs (AMD EPYC), summing to 28 min.", "r²SCAN+U single point with band energies (20 atoms, 32 k-points, bands at 1 k-point, spin-polarised): 26 s on 4 vCPUs (AMD EPYC).", "HSE06 single point (20 atoms, 32 k-points, spin-polarised): 47 s on 16 vCPUs (AMD EPYC).", "HSE06 single point, unfinished, 2 runs (60 atoms, 6 k-points, spin-polarised, cell with vacuum): 20 h each on 16 vCPUs (AMD EPYC).", "Together these used 720 vCPU-hours.", "These runs were for 7 cuts of its faces together."]}}